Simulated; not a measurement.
{"formula": "CaF2", "space_group": "P6_3/mmc", "property": "pair of antisites", "of": {"defect": "Ca and F on each other's sites", "charge": 0}, "method": {"name": "r²SCAN supercell, relaxed in a fixed cell", "program": "dft", "known_error": "It wasn't checked against measurement; in our tests larger cells changed it by up to 0.52 eV, and may change it by more where the two atoms aren't neighbours or leave their sites."}, "notes": ["Only the neutral defect was calculated, though in a crystal with a gap a charged one may cost less.", "An element's sites are numbered in the order in which the structure lists them.", "The remaining notes are on the crystal's structure and ground state.", "The gap of a halide in r²SCAN is typically 25 to 35% too narrow, by our tests."], "values": {"energy_to_exchange_two_nearby_atoms_eV": null}, "structure": {"cell": {"a": 3.861, "c": 5.579}, "sites": [["Ca", "2c", "1/3", "2/3", 0.25], ["F", "2a", 0, 0, 0], ["F", "2d", "1/3", "2/3", 0.75]], "relaxed_in": "r²SCAN", "starting_structure": "a calculated one from the Materials Cloud three-dimensional crystals database, as copied in the data set Massive Atomic Diversity"}, "ground_state": {"method": "r²SCAN", "program": "dft", "energy_above_hull_meV_per_atom": 191, "magnetic_order": "none"}, "notes_on_the_results": {"notes": ["Its energy isn't settled. Of the 9 atoms over 5.3 Å away, it moves 4 by more than the 0.5 Å that is allowed. The largest such move is F's 1.10 Å, so the supercell may be too small for it, or the crystal unstable. The crystal itself has a lower form, into which the defect lets it relax. With both atoms back on their own sites, the supercell of 84 atoms relaxes to 84 meV per atom under the crystal, or 7.02 eV in all. There F has moved furthest, by 1.01 Å, and to within 0.1 Å the space group is P1. In a supercell of 84 atoms that repeats every 10.2 Å, the calculation gave 2.27 eV for the exchange of Ca–F1 (4.67 Å). The swap is set against the supercell relaxed without it, which lies 7.02 eV under the undistorted crystal. A lone swap's energy in this crystal may be very different, so nothing here counts as a value. A learned potential (PET-OMat) finds the crystal itself ready to distort, as DFT does, so DFT started from the undistorted crystal. Other minima weren't looked for, and one may be lower. Ca–F1 (2.63 Å), Ca–F2 (2.23 Å) and Ca–F2 (2.79 Å) don't count, since on relaxing one of the two atoms goes back to its own site.", "The remaining notes are on the crystal's structure and ground state.", "The crystal lies 191 meV per atom above another structure of this formula, a measured one (COD 2300449) in space group Fm-3m."]}, "run_times": {"this_property": ["The learned potential PET-OMat, relaxations of a supercell with an antisite pair, 2 runs (84 atoms): 81 s (3 defect positions) and 95 s (2 defect positions) on 16 vCPUs.", "r²SCAN relaxation in a fixed cell, 6 runs (84 atoms, 6 k-points): from 71 s (9 steps) to 1.7 min (17 steps) on 16 vCPUs (Intel Xeon), summing to 8.9 min.", "r²SCAN single point, 12 runs (84 atoms): from 35 s to 56 s (both of those: 6 k-points, spin-polarised) on 16 vCPUs, summing to 9.1 min.", "r²SCAN single point, 2 runs (6 atoms): 4 s (84 k-points) and 6 s (224 k-points) on 4 vCPUs (AMD EPYC).", "Together these used 5.6 vCPU-hours.", "Its runs, timed or not, include those on the perfect crystal."]}}